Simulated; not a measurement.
{"formula": "CsPb(CO3)F", "space_group": "P-6m2", "property": "relaxed structure and formation energy", "method": {"name": "r²SCAN", "program": "dft", "known_error": "On oxides and halides in our tests, it missed measured formation enthalpies by 0.07 eV per atom and volumes by 1% on average. Its competing phases and elements may have used any of our builds. Put on one zero, their energies agreed within 0.13 meV per atom in nine of ten, but about one magnetic run in fifty ended in another state."}, "notes": ["The values with spin–orbit coupling rest on a further run, with no atom moved. All the others leave it out. In our tests on four compounds of Pb, formation energies lay 0.12 eV per atom below measured enthalpies on average without the coupling, and 0.03 below with it.", "The hull is built from a list of measured and predicted phases of these elements, in the same method. Most of those were relaxed by a learned potential and then loosely by DFT, which in a few left the potential's cell as it was.", "Without spin–orbit coupling, which lowers free atoms of Tl, Pb, Bi and Po, the cohesive energy is too high.", "The formation energy is relative to bcc Cs, fcc Pb, graphite, O₂ molecules and F₂ molecules.", "Our list of phases has no other structure of this formula, so none was compared.", "The gap in r²SCAN is typically 20 to 30% too narrow, by our tests.", "With spin–orbit coupling a gap in r²SCAN is usually too narrow, so it needn't be nearer the real one than the gap without."], "caution": "Some of these results are doubtful; see the notes after them.", "values": {"formation_energy_eV_per_atom": -1.927, "energy_above_hull_meV_per_atom": 0, "cohesive_energy_eV_per_atom": 4.86, "band_gap_eV": 3.98, "gap_is_direct": false, "least_direct_gap_eV": 4.28, "density_g_per_cm3": 5.5, "volume_Å3_per_atom": 18.07, "magnetic_order": "none", "formation_energy_with_spin_orbit_eV_per_atom": -1.877, "band_gap_with_spin_orbit_eV": 3.27, "least_direct_gap_with_spin_orbit_eV": 3.27, "dimensions_of_bonding": 3, "is_polar": false, "nearest_neighbours_Å": {"C–O": 1.29, "Pb–F": 2.49, "Cs–O": 3.1}, "neighbours": {"Cs": "6 O at 3.10 Å and 3 F at 3.13 Å", "Pb": "2 F at 2.49 Å and 6 O at 2.72 Å [PbF₂O₆ hexagonal bipyramid]", "C": "3 O at 1.29 Å", "O": "1 C at 1.29 Å, 2 Pb at 2.72 Å and 2 Cs at 3.10 Å", "F": "2 Pb at 2.49 Å (180° apart) and 3 Cs at 3.13 Å"}, "shortest_distances_of_other_pairs_Å": {"Cs–Pb": 4.0}, "lowest_mixture_of_other_formulas": [{"formula": "Cs2Pb2(CO3)3", "space_group": "I2_13", "share_of_atoms": 0.762, "formation_energy_eV_per_atom": -1.655, "structure_is_by_analogy": true}, {"formula": "CsPbF3", "space_group": "Pnma", "share_of_atoms": 0.238, "formation_energy_eV_per_atom": -2.709, "structure_is_by_analogy": true}], "energy_above_that_mixture_meV_per_atom": -22}, "measured": ["Measured at an unlisted temperature: a = 5.389 Å and c = 5.107 Å (Zou et al., Journal of the American Chemical Society, 2013; COD 4121280). The relaxed volume is 1.5% smaller. In the measured cell, the relaxed fractional coordinates put every atom within 0.01 Å of its measured place.", "The measured optical gap is 4.15 eV, at an unstated temperature, by UV-visible diffuse reflectance, taken here to be of the form with space group P-6m2 (quoted by Narsimha Rao et al., Physical Chemistry Chemical Physics, 2017).", "Measured: volume 18.35 Å³/atom (293 K, diffraction)."], "structure": {"cell": {"a": 5.414, "c": 4.985}, "sites": [["Cs", "1a", 0, 0, 0], ["Pb", "1d", "1/3", "2/3", 0.5], ["C", "1f", "2/3", "1/3", 0.5], ["O", "3k", 0.8041, 0.1959, 0.5], ["F", "1c", "1/3", "2/3", 0]], "relaxed_in": "r²SCAN", "before_relaxation": {"source": "a measured one from the Crystallography Open Database", "space_group": "P-6m2", "cell": {"a": 5.389, "c": 5.107}, "sites": [["Cs", "1a", 0, 0, 0], ["Pb", "1d", "1/3", "2/3", 0.5], ["C", "1f", "2/3", "1/3", 0.5], ["O", "3k", 0.804, 0.196, 0.5], ["F", "1c", "1/3", "2/3", 0]]}}, "notes_on_the_results": {"notes": ["A learned potential took the relaxation's first steps, and DFT finished it. Its relaxation looked for no distortion of lower symmetry, except any that an order of spins or orbitals brings. A separate calculation of its harmonic phonons, in the same method, gave an imaginary mode. That may mean that the crystal would distort at 0 K. These values are for the structure as given.", "Through its 6 O and 2 F, Pb shares edges with 3 C, and corners with 8 Pb. Through its 3 O, C shares edges with 3 Pb. That count leaves out Cs.", "The relaxed crystal is itself among the listed phases, and the Materials Project or the COD lists a sample in its space group.", "No moments survive from a start with parallel spins.", "The band gap is indirect, from H to A. The least direct gap lies at H."]}, "run_times": {"relaxation_and_ground_state": ["r²SCAN single point, 3 runs (7 atoms): from 5 s (4×4×4 k-mesh) to 10 s (392 k-points) on 4 vCPUs (AMD EPYC), summing to 23 s.", "r²SCAN relaxation (7 atoms, 5×5×5 k-mesh, 4 steps): 9 s on 4 vCPUs (AMD EPYC).", "r²SCAN single point with band energies, 4 runs (7 atoms, 5×5×5 k-mesh): from 7 s (bands at 69 k-points) to 9 s (bands at 41 k-points) on 4 vCPUs (AMD EPYC), summing to 30 s.", "r²SCAN+SOC single point with band energies (7 atoms, 4×4×4 k-mesh, bands at 10 k-points): 11 s on 4 vCPUs (AMD EPYC).", "r²SCAN+SOC single point with band energies (7 atoms, 4×4×4 k-mesh, with a search for the band edges over many further k-points): 7 s on 16 vCPUs (AMD EPYC).", "Together these used 6.7 vCPU-minutes."]}}